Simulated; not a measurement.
{"formula": "CsCrCl3", "space_group": "C2/c", "property": "altermagnetism and spin splitting", "method": {"name": "r²SCAN+U+rVV10 (U = 1 eV on Cr)", "program": "dft", "known_error": "Its classing of a given order agreed with a second analysis for all 137 antiferromagnets in our tests, and r²SCAN overstated the largest splitting by 40% in the one metal that we set against photoemission (Yang et al., arXiv:2405.12575)."}, "notes": ["These values belong to the calculated collinear order, which may well not be the real one, and another order would have others.", "The remaining notes are on the crystal's structure and ground state.", "In our tests on five chlorides and bromides, the gap in r²SCAN with a U was up to 1.5 eV too narrow.", "r²SCAN+U+rVV10 can choose the wrong magnetic order, or give one to a crystal that really has none.", "With a U, an order of the d orbitals can distort a crystal far more than it really does."], "caution": "Some of these results are doubtful; see the notes after them.", "values": {"is_altermagnet": true, "largest_spin_moment_within_a_sphere_μB": 3.42, "wave_type": "d", "mean_splitting_in_the_top_1_eV_of_filled_states_eV": 0.042, "mean_splitting_in_the_bottom_1_eV_of_empty_states_eV": 0.078, "largest_splitting_in_those_filled_states_eV": 0.124, "is_clearly_below_other_sorts_of_order": false, "best_other_order_less_best_altermagnet_meV_per_magnetic_atom": -0.2}, "measured": ["Measured on CsCrCl3 (phase not stated): ordered moment 3.2 μB (for Cr, neutron diffraction)."], "structure": {"cell": {"a": 7.249, "b": 12.277, "c": 6.157, "beta": 92.75}, "sites": [["Cs", "4e", 0, 0.3367, 0.25], ["Cr", "4a", 0, 0, 0], ["Cl", "4e", 0, 0.8464, 0.25], ["Cl", "8f", 0.2431, 0.0842, 0.2181]], "relaxed_in": "r²SCAN+U+rVV10 (U = 1 eV on Cr)", "starting_structure": "a calculated one from the Materials Project"}, "ground_state": {"method": "r²SCAN+U+rVV10", "program": "dft", "energy_above_hull_meV_per_atom": 0, "magnetic_order": "antiferromagnetic"}, "notes_on_the_results": {"notes": ["In the calculated order, spins are opposed in all of the Cr–Cr pairs at 3.08 Å. The real crystal's pattern can be another.", "It is an altermagnet, of d-wave type. No translation or inversion takes one spin's atoms to the other's, but a twofold rotation does. So the two spins' bands are split, with a sign that changes across two surfaces through Γ. Of the orders that were searched, the best that isn't an altermagnet lies within 0.5 meV per Cr of it, which is too close to rank. That compares the best order of each sort on the structure and k-points of the search's rougher runs, and so leaves out what each gains by relaxing. The two oppose about the same shares of the near pairs of spins, so a list of orders by those shares may show them as one. An order that alternates from cell to cell is no altermagnet. For each of the 5 distinct ways to double the cell, the one that is most like this order was also run, with no atom moved from this order's own relaxed structure. The lowest of those, which alternates across the (010) planes, lies within 0.5 meV per Cr of it, which is too close to rank. The energy that is given for the best other order counts the lowest of the doubled cells too.", "The splittings leave out spin–orbit coupling, and are between each band and the same band of the other spin at its k-point. A mean splitting is over a mesh of 251 k-points that is skewed to keep off the planes where symmetry allows no splitting. The largest splitting found in the top 1 eV of the filled states is 0.12 eV, between −0.16 and −0.03 eV from the valence top, at the zone-boundary point k = (0.5, 0.5, −0.5). Bands are paired in order of energy, which understates a splitting where they cross. Here k is in the reciprocal axes of the conventional cell.", "Its class and wave type belong to the distorted crystal, and can be others in space group P6_3/mmc, with which the relaxation began.", "The remaining notes are on the crystal's structure and ground state.", "The crystal's relaxation began in space group P6_3/mmc with 10 atoms in the primitive cell, and didn't keep that symmetry."]}, "run_times": {"this_property": ["r²SCAN+U+rVV10 single point with band energies (10 atoms, 135 k-points, bands at 125 k-points, spin-polarised): 17 s on 16 vCPUs (AMD EPYC).", "r²SCAN+U+rVV10 single point, 6 runs (spin-polarised): from 12 s to 21 s (both of those: 20 atoms, 48 k-points) on 16 vCPUs (AMD EPYC), summing to 99 s.", "Together these used 31 vCPU-minutes."]}}